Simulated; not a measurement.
{"formula": "Ni2NbGa", "space_group": "Fm-3m", "property": "relaxed structure and ground state", "method": {"name": "r²SCAN+D3", "program": "dft", "in_general": "The crystal is relaxed with density functional theory in a plane-wave PAW code, using r²SCAN+D3, with spin. That is r²SCAN, a meta-GGA functional, with the D3(BJ) correction for dispersion forces. DFT starts from a learned potential's guess (PET-MAD or PET-OMat) where that lies near the starting structure, and from the starting structure too where the guess goes far. A few collinear magnetic orders are tried wherever a moment survives, and the relaxation keeps the starting symmetry unless such an order lowers it. All this is at 0 K, for perfectly ordered crystals, without zero-point energy, spin–orbit coupling or a Hubbard U. D3 adds an attraction between pairs of atoms, whose strength goes by their elements and their numbers of neighbours. It is used with Becke–Johnson damping and without its three-body term. D4 has one, but its pair terms differ too, since they depend on charges and have other fitted numbers. In the binding between layers, chains or molecules, that difference outweighed the triples in about half of 38 crystals that we compared. For some elements the pairs' strength can change abruptly with the number of neighbours, which put steps of up to 75 meV per atom in the energies of their measured crystals as we scaled the cells. Such steps turned up with Cr, Mn, Fe, Co, Ni, Ge, Mo, Tc, Ru, Pd, In, Sn, W, Re, Tl and Pb, though seldom with some of them."}, "notes": ["The dispersion term of r²SCAN+D3 can change abruptly with an atom's number of neighbours. As we scaled measured crystals' cells, this put steps of up to 15 meV per atom in the energies of some with Ni. We didn't check this crystal or its elements' references for such a step. One could make its cell and energy wrong."], "structure": {"cell": {"a": 5.904}, "sites": [["Ni", "8c", 0.25, 0.25, 0.25], ["Nb", "4a", 0, 0, 0], ["Ga", "4b", 0.5, 0.5, 0.5]], "relaxed_in": "r²SCAN+D3", "starting_structure": "a calculated one from the Materials Project", "before_relaxation": {"space_group": "Fm-3m", "cell": {"a": 5.947}, "sites": [["Ni", "8c", 0.25, 0.25, 0.25], ["Nb", "4a", 0, 0, 0], ["Ga", "4b", 0.5, 0.5, 0.5]]}}, "values": {"volume_Å3_per_atom": 12.86, "density_g_per_cm3": 9.04, "formation_energy_eV_per_atom": -0.376, "band_gap_eV": 0.0, "magnetic_order": "none"}, "notes_on_the_results": {"notes": ["Relaxed Ni₂NbGa: space group Fm-3m, 4 atoms in the primitive cell, 12.86 Å³ per atom, 9.04 g/cm³", "Neighbours: Ni has 4 Nb at 2.56 Å, 4 Ga at 2.56 Å and 6 Ni at 2.95 Å. Nb has 8 Ni at 2.56 Å and 6 Ga at 2.95 Å. Ga has 8 Ni at 2.56 Å and 6 Nb at 2.95 Å.", "Formation energy: −0.376 eV per atom, from ferromagnetic fcc Ni (space group Fm-3m), bcc Nb (space group Im-3m) and α-Ga (space group Cmce).", "Magnetism: no moments. No lower state came from starting with parallel or opposed spins.", "Band gap (r²SCAN+D3): none, so it is a metal. The density of states at the Fermi level, averaged over about 0.1 eV, is 0.51 per eV per atom."]}, "run_times": {"this_calculation": ["r²SCAN+D3 single point, 11 runs: from 3 s (4 atoms, 9×9×9 k-mesh, light settings) to 33 s (8 atoms, 432 k-points, spin-polarised, light settings) on 4 vCPUs, summing to 2.4 min.", "r²SCAN+D3 relaxation, 2 runs (4 atoms): 8 s (16×16×16 k-mesh, 4 steps) and 14 s (9×9×9 k-mesh, 5 steps) on 4 vCPUs.", "r²SCAN+D3 single point with band energies (4 atoms, 1,024 k-points, bands at 145 k-points): 5 s on 4 vCPUs (AMD EPYC).", "s-dftd3, D3 dispersion energies at several volumes (4 atoms): 2 s on 4 vCPUs (AMD EPYC).", "Together these used 11 vCPU-minutes."]}}